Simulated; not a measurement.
{"formula": "KPtPaTe3", "space_group": "Cmcm", "property": "band gap", "method": {"name": "HSE06, without phonons or spin–orbit coupling, but for the values that name the coupling", "program": "dft", "known_error": "In our three tests on gaps that end in an empty f level, HSE06 without spin–orbit coupling lay 0 to 1.1 eV above the measured optical gap."}, "notes": ["The change that spin–orbit coupling makes to the gap is from HSE06 made self-consistent with it.", "Coordinates of k are in the reciprocal axes of the conventional cell.", "The remaining notes are on the crystal's structure and ground state.", "Few compounds of Pa have been made, so a missing competing phase is likelier than usual.", "The ground state's two gaps alone don't show whether spin–orbit coupling has inverted the bands."], "values": {"band_gap_eV": 0.94, "gap_type": "direct", "valence_top_at": "Γ", "conduction_bottom_at": "Γ", "least_direct_gap_eV": 0.94, "band_gap_with_spin_orbit_eV": 0.87, "gap_type_with_spin_orbit": "indirect", "least_direct_gap_with_spin_orbit_eV": 0.94}, "structure": {"cell": {"a": 4.232, "b": 15.841, "c": 10.871}, "sites": [["K", "4c", 0, 0.2469, 0.25], ["Pt", "4c", 0, 0.5254, 0.25], ["Pa", "4a", 0, 0, 0], ["Te", "4c", 0, 0.9219, 0.25], ["Te", "8f", 0, 0.3671, 0.5593]], "relaxed_in": "r²SCAN+rVV10", "starting_structure": "a calculated one from the Alexandria database"}, "ground_state": {"method": "r²SCAN+rVV10", "program": "dft", "energy_above_hull_meV_per_atom": 35, "band_gap_eV": 0.35, "band_gap_with_spin_orbit_eV": 0.23, "magnetic_order": "none"}, "notes_on_the_results": {"notes": ["The valence bands are as high at the zone-boundary point k = (0, 1, 0), to within 0.01 eV."]}, "run_times": {"this_property": ["HSE06 single point with band energies, 2 runs (12 atoms, bands at 3 k-points): 45 s (12 k-points) and 6.5 min (60 k-points) on 16 vCPUs.", "HSE06 single point, 4 runs (12 atoms): from 47 s (12 k-points) to 3.1 min (48 k-points) on 16 vCPUs, summing to 7.9 min.", "HSE06+SOC single point (12 atoms, 48 k-points): 14 min on 32 vCPUs (Intel Xeon).", "HSE06+SOC single point with band energies (12 atoms, 48 k-points, bands at 4 k-points): 2.6 h on 16 vCPUs (Intel Xeon).", "Together these used 54 vCPU-hours."]}}